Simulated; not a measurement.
{"formula": "Dy2O3", "space_group": "P-3m1", "property": "point defect", "of": {"defect": "F on O's site", "site": ["O", "2d", "1/3", "2/3", 0.6459]}, "method": {"name": "DD-RSH-CAM supercell at one k-point, with the atoms held where r²SCAN left them after a search in PBEsol, and corrected for its size", "program": "VASP 6.6.1, with our DFT code for the band gap and the permittivities, and pydefect 0.10.1 for the correction", "known_error": "Seventeen donors' levels were 0.19 eV from measured ones on average, but the six deeper than 0.1 eV were 0.4 off and the worst 1.7."}, "notes": ["Charges from +1 to −1 were calculated, in a supercell of 70 atoms whose images lie 9.7 Å apart. There, at one mean-value k-point, away from Γ, VASP relaxed nine defect structures with PBEsol, and then, with r²SCAN, the best at each charge that the defect held. A relaxation stops, often at its first step in the second functional, once it is predicted to gain under 4 meV more in the first or 8 meV in the second, and that gain is counted. One that runs out of steps may have up to 50 meV left. The size correction (after Kumagai and Oba) uses a static permittivity of 18.4 to 18.8 by axis. Of two sites it is on the one that is lowest at a charge of +1, by 0.01 eV in PBEsol. Its other charges were started only there, and on another site its levels may differ.", "VASP then ran DD-RSH-CAM on two of the defect's structures and on the perfect cell, with the atoms held. Those are the states that were stable in r²SCAN or might become so, and the hybrid hasn't tested any other charge. The valence-band top is the perfect cell's highest level, moved by r²SCAN's step from its k-point to the true top, and the gap of 7.0 eV is DD-RSH-CAM's by our DFT code. The 4f electrons of Dy are held in the core, so any band edge, level or trapping that they would bring is left out. DD-RSH-CAM's share of exact exchange falls from 100% at short range to 24% at long range, which is the inverse of the crystal's electronic permittivity, and is half way between at 0.3 Å.", "Only the nearest neighbours are listed, so longer bonds may be left out.", "In our tests on nine oxides of Zn, Cd or main-group metals, DD-RSH-CAM's gap was always wider than the measured one, by 0.7 eV on average. So this gap may be too wide, and levels may lie nearer one edge or both than is given.", "The remaining notes are on the crystal's structure and ground state.", "Dy is calculated as trivalent, with its 4f electrons held in the core, so their moment and levels are left out. Its PAW file is pslibrary's, regenerated with an added f projector that was set by agreement with VASP.", "The gap in r²SCAN is usually too narrow, but the 4f levels that are left out, above all Pr's and Tb's, can really lie inside a wide gap, and make the real one narrower still."], "caution": "Some of these results are doubtful; see the notes after them.", "values": {"host_band_gap_eV": 6.96, "stable_charges": null, "transition_levels": [{"charges": "+1/-1", "above_valence_band_eV": null, "below_conduction_band_eV": null}]}, "structure": {"cell": {"a": 3.656, "c": 5.808}, "sites": [["Dy", "2d", "1/3", "2/3", 0.2491], ["O", "1a", 0, 0, 0], ["O", "2d", "1/3", "2/3", 0.6459]], "relaxed_in": "r²SCAN", "starting_structure": "a calculated one from the Open Quantum Materials Database"}, "ground_state": {"method": "r²SCAN", "program": "our DFT code", "energy_above_hull_meV_per_atom": 44, "magnetic_order_without_4f_moments": "none"}, "notes_on_the_results": {"notes": ["As the Fermi level rises through the gap, the defect's charge seems to go from +1 to −1. (+1/−1) isn't settled: at a charge of 0, the search for a trapped electron found only one that has at most a quarter of its orbital on any one atom, and whose depth this method can't give. Whatever that state's energy, the charges +1 and −1 cross 6.07 eV above the valence-band top and 0.88 eV below the conduction-band bottom, so the donor level is at least that deep. The charge of −1 may not be stable at all, since the state at a charge of 0 may lie lower.", "Counting from the valence-band top, the study from r²SCAN's energies, in HSE06's gap of 5.7 eV, has (+1/−1) unsettled at 5.31 eV. Not all of that study's levels are settled.", "At a charge of +1, it has 4 Dy at 2.29 to 2.50 Å and 3 O at 2.65 Å, where O had 4 Dy at 2.20 to 2.30 Å and 3 O at 2.71 Å. At a charge of −1, it has 4 Dy at 2.28 to 2.62 Å and 4 O at 2.56 to 2.76 Å, where O had 4 Dy at 2.20 to 2.30 Å and 4 O at 2.71 to 2.95 Å.", "The remaining notes are on the crystal's structure and ground state.", "The crystal lies 44 meV per atom above another structure of this formula, one from the Materials Project in space group Ia-3."]}, "run_times": {"this_property": ["Our DFT code, r²SCAN DFPT permittivity and Born charges with their ground state (5 atoms, 196 k-points, 256-point k-mesh for the field's response in a reduced basis, 864-point k-mesh for the sum of the electric susceptibility): 68 s on 4 vCPUs (AMD EPYC).", "Our DFT code, RPA@r²SCAN dielectric matrix at one q-point with its ground state (5 atoms, 9 k-points, 603 empty bands, 150 eV screening cutoff): 6 s on 4 vCPUs (AMD EPYC).", "Our DFT code, DD-RSH-CAM single point (5 atoms, 100 k-points): 11 s on 16 vCPUs (AMD EPYC).", "Our DFT code, DD-RSH-CAM's screened stand-in single point with band energies (5 atoms, 100 k-points, bands at 3 k-points): 26 s on 16 vCPUs (AMD EPYC).", "Our DFT code, r²SCAN single point (5 atoms, 196 k-points): 5 s on 4 vCPUs (AMD EPYC).", "Our DFT code, HSE06 single point with band energies (5 atoms, 100 k-points, bands at 3 k-points): 19 s on 16 vCPUs (AMD EPYC).", "Our DFT code, r²SCAN single point with band energies (5 atoms, 320 k-points, bands at 4 k-points): 5 s on 4 vCPUs (AMD EPYC).", "Our DFT code, r²SCAN DFPT Γ-point phonons, permittivity and Born charges with their ground state (5 atoms, 196 k-points, 256-point k-mesh for the field's response in a reduced basis, 864-point k-mesh for the sum of the electric susceptibility): 90 s on 4 vCPUs (AMD EPYC).", "pydefect, finite-size charge corrections, 17 runs: 2 to 5 s each on 4 vCPUs, summing to 49 s.", "Its runs, timed or not, include those on the perfect crystal, and the semilocal search for the defect's structures."]}}